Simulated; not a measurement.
{"formula": "SrMg3Pd2", "space_group": "P6/mmm", "property": "electric field gradients and quadrupole couplings", "method": {"name": "r²SCAN", "program": "our DFT code", "known_error": "In our tests on 74 crystals, none a known magnet or with a U, 83 quadrupole couplings lay typically 10% from the measured ones, but small ones can be far off, and in four salts with nearly degenerate d orbitals Fe's Mössbauer splittings were mostly 1.6 to 3 times too large."}, "notes": ["The gradients are for atoms at rest. Vzz is the tensor's principal value of largest size. A coupling is the size of eQVzz/h, for the isotope's tabulated quadrupole moment Q (Stone, IAEA, INDC(NDS)-0833, 2021).", "The gradient at Pd is what is left of large parts that cancel. In our repeats of gradients over 0.3 × 10²¹ V/m² that passed our other checks, our DFT code's and VASP's sizes differed by over a quarter at 3 of 36 sites of Pd and 12 of 55 of Pt.", "The gradients are those of the magnetic state, whose order, uneven filling of the orbitals or slight distortion can give a site a gradient or an asymmetry that the structure's symmetry forbids. Where it makes a site's atoms differ, the largest is given. An NQR line leaves out the hyperfine field of that order, which would split it."], "caution": "Some of these results are doubtful; see the notes after them.", "values": {"sites": {"Sr": {"Vzz_1e21_V_per_m2": 6.79, "asymmetry": 0.0, "isotope": "87Sr", "quadrupole_coupling_size_MHz": 50.1, "highest_NQR_line_MHz": 8.35}, "Mg": {"Vzz_1e21_V_per_m2": 2.12, "asymmetry": 0.01, "Vzz_axis": "at right angles to c", "isotope": "25Mg", "quadrupole_coupling_size_MHz": 10.2, "highest_NQR_line_MHz": 3.06}, "Pd": {"Vzz_1e21_V_per_m2": 2.99, "asymmetry": 0.0, "isotope": "105Pd", "quadrupole_coupling_size_MHz": 47.8, "highest_NQR_line_MHz": 14.3}}}, "structure": {"cell": {"a": 6.007, "c": 4.222}, "sites": [["Sr", "1a", 0, 0, 0], ["Mg", "3g", 0.5, 0, 0.5], ["Pd", "2c", "1/3", "2/3", 0]], "relaxed_in": "r²SCAN", "starting_structure": "a calculated one from the Alexandria database"}, "ground_state": {"method": "r²SCAN", "program": "our DFT code", "energy_above_hull_meV_per_atom": 40, "magnetic_order": "ferromagnetic", "kind_of_order_is_decided_in_this_method": false}, "notes_on_the_results": {"notes": ["Among the atoms of Mg, Vzz lies along 3 different directions.", "At Sr and Pd, a coarser mesh of k-points may change the gradient by up to a quarter, or by 0.04 × 10²¹ V/m² where it is small.", "The remaining notes are on the crystal's structure and ground state.", "Another structure of this formula, one from Alexandria in space group P6/mmm too but with its atoms arranged differently, lies 30 meV per atom below the crystal.", "The magnetic order is undecided, since no order with opposed spins was tried. DFT often gives a metal weak moments that the real one lacks, so this one's may not be real."]}, "run_times": {"this_property": ["Our DFT code, r²SCAN single point with electric field gradients, 2 runs (6 atoms, spin-polarised): 30 s (1,815 k-points) and 59 s (3,724 k-points) on 16 vCPUs."]}}